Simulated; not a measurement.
{"formula": "Ba2MnTeO6", "space_group": "Fm-3m", "property": "Bader charges", "method": {"name": "r²SCAN+U (U = 1.7 eV on Mn), with Bader's analysis of the density", "program": "our DFT code", "known_error": "In our tests on over 100 crystals, our DFT code's and VASP's mean charges of an element differed by 0.01 e in the median, and by about 0.3 e at most, in perchlorates, where our DFT code's match a calculation with all the electrons."}, "notes": ["A Bader charge is not an oxidation state: in a salt it's usually smaller, and in an alloy it also counts how the atoms share the space.", "Our own script averages the atoms' charges, and gives any maximum of the density on a bond between two like atoms of a non-metal or metalloid to those atoms.", "The values leave out spin–orbit coupling.", "The remaining notes are on the crystal's structure and ground state.", "In our tests on oxides of divalent Mn or Ni, the gap in r²SCAN with a U was mostly too narrow, by up to 1.8 eV.", "r²SCAN+U can choose the wrong magnetic order, or give one to a crystal that really has none."], "values": {"mean_charges_e": {"Ba": 1.6, "Mn": 1.6, "Te": 3.35, "O": -1.36}, "mean_basin_volumes_Å3": {"Ba": 21.7, "Mn": 9.4, "Te": 8.4, "O": 13.0}}, "structure": {"cell": {"a": 8.232}, "sites": [["Ba", "8c", 0.25, 0.25, 0.25], ["Mn", "4a", 0, 0, 0], ["Te", "4b", 0.5, 0.5, 0.5], ["O", "24e", 0.264, 0, 0]], "relaxed_in": "r²SCAN+U (U = 1.7 eV on Mn)", "starting_structure": "a measured one from the Crystallography Open Database"}, "ground_state": {"method": "r²SCAN+U", "program": "our DFT code", "energy_above_hull_meV_per_atom": 0, "magnetic_order": "antiferromagnetic"}, "run_times": {"this_property": ["Our DFT code, r²SCAN+U single point with Bader charges (20 atoms, 150 k-points, spin-polarised): 21 s on 16 vCPUs (AMD EPYC)."]}}